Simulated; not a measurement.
{"formula": "Ba3As14", "space_group": "P2_1/c", "property": "point defect", "of": {"defect": "O on As's site", "site": ["As", "4e", 0.3899, 0.5595, 0.8238]}, "method": {"name": "r²SCAN+rVV10 supercell at one k-point, searched from several starting structures in PBEsol, corrected for its size, and set against HSE06's band edges", "program": "VASP 6.6.1, with our DFT code for the band edges and the permittivity, and pydefect 0.10.1 for the correction", "known_error": "Twenty donors' levels were 0.15 eV from measured ones on average, but the seven deeper than 0.1 eV were 0.4 off and the worst 1.4, and localised holes were up to 0.8 eV too deep; formation energies were 0.5 eV off for Schottky and Frenkel pairs, nearly all in halides, and a like calculation of neutral oxygen vacancies was 0.8 eV off."}, "notes": ["O₂ is taken as no richer than at 1000 K and 1 bar, and all else is at 0 K.", "The remaining notes are on the crystal's structure and ground state.", "The gap in r²SCAN+rVV10 is typically 20 to 30% too narrow, by our tests."], "caution": "Some of these results are doubtful; see the notes after them.", "values": {"host_band_gap_eV": 1.76, "stable_charges": [1, 0, -1], "transition_levels": [{"charges": "+1/0", "above_valence_band_eV": 0.73, "below_conduction_band_eV": 1.02}, {"charges": "0/-1", "above_valence_band_eV": 0.85, "below_conduction_band_eV": 0.91, "kind": "hole localised at the defect"}], "formation_energy_with_fermi_level_at_valence_band_top_eV": {"+1": 0.87, "0": 1.61, "-1": 2.46}, "formation_energy_with_fermi_level_in_mid_gap_eV": 1.58, "growth_for_these_energies": {"favours_the_defect": "most", "chemical_potentials_from_elements_at_0_K_eV": {"O": -3.0, "As": 0.0}, "in_equilibrium_with": ["elemental As", "solid Ba₃(AsO₄)₂ from the Materials Project"]}, "unpaired_electrons": {"+1": 0, "0": 1, "-1": 0}}, "structure": {"cell": {"a": 6.866, "b": 13.671, "c": 12.18, "beta": 124.09}, "sites": [["Ba", "2a", 0, 0, 0], ["Ba", "4e", 0.1816, 0.1565, 0.3742], ["As", "4e", 0.0409, 0.1437, 0.639], ["As", "4e", 0.2587, 0.2213, 0.1322], ["As", "4e", 0.2932, 0.5031, 0.1855], ["As", "4e", 0.3155, 0.079, 0.8724], ["As", "4e", 0.3438, 0.7183, 0.7202], ["As", "4e", 0.3539, 0.686, 0.5265], ["As", "4e", 0.3899, 0.5595, 0.8238]], "relaxed_in": "r²SCAN+rVV10", "starting_structure": "a measured one from the Crystallography Open Database"}, "ground_state": {"method": "r²SCAN+rVV10", "program": "our DFT code", "energy_above_hull_meV_per_atom": 0, "magnetic_order": "none"}, "notes_on_the_results": {"notes": ["Charges from +1 to −1 were calculated, in a supercell of 68 atoms whose images lie 12.2 Å apart. There, at one mean-value k-point, away from Γ, VASP relaxed 14 defect structures with PBEsol, and then, with r²SCAN+rVV10, the best at each charge that the defect held. A relaxation stops, often at its first step in the second functional, once it is predicted to gain under 4 meV more in the first or 8 meV in the second, and that gain is counted. One that runs out of steps may have up to 50 meV left. The size correction (after Kumagai and Oba) uses a static permittivity of 13.7 to 18.0 by axis. Of three sites it is on the one that is lowest at a charge of +1, by 1.13 and 1.34 eV in PBEsol. Its other charges were started only there, and on another site its levels may differ. Of the seven sites that As has, only three were calculated.", "Aligned by the mean electrostatic potential, HSE06's valence-band top lies 0.18 eV below r²SCAN+rVV10's, and its conduction-band bottom 0.20 eV above r²SCAN+rVV10's, whose gap is 1.38 eV with the supercell's settings. Unless it is said below, a deep level stays put while those edges move, so its depth changes by that edge's shift.", "At the level (0/−1) the hole is localised on a single As (one with 2 As and 3 Ba neighbours). Its energy is taken from the orbital that it empties, in the distorted cell with that orbital filled, since r²SCAN would spread it out, and moves with the valence-band top from r²SCAN to HSE06. In our tests holes that spread this far over their neighbours came out 0.2 to 0.3 eV too deep in a cell of the usual size.", "At a charge of +1, it has 2 As at 1.83 to 1.89 Å, where As had 2 As at 2.40 to 2.44 Å, and lies 0.8 Å off the site. At a charge of −1, it has 1 As at 1.78 Å, where As had 2 As at 2.40 to 2.44 Å (of which 1 As is now 3.64 Å away), and lies 0.9 Å off the site, and one Ba atom has moved 1.4 Å towards the defect's site. At a charge of 0 the defect has the localised hole. 30% of its orbital is on one As, with 20% in all on two more As nearby. The first As's 2 bonds to As, of 2.42 Å, shorten by 0.03 Å, and its 3 bonds to Ba, of 3.37 to 3.66 Å, lengthen by between 0.09 and 0.27 Å. The As moves 0.20 Å relative to those neighbours.", "The following capture's numbers are only for information, and aren't settled, since the carrier is loosely trapped, and in GaN such a one's emission came out 0.8 eV too low. At a charge of 0 the defect can capture an electron from the conduction-band bottom, which frees 0.91 eV. The atoms then move, by 3.9 amu^½ Å in mass-weighted distance, and give 0.19 eV to phonons, so the emission peaks at 0.71 eV. Of that relaxation, 0.05 eV is the correction for the cell's size, mostly for the ions' polarisation beyond it. The motion and its forces are only those within the cell. By the forces that set off that motion, the phonons' mean energy is 16 meV, and so the Huang–Rhys factor is 12. That makes the band 0.13 eV wide at half its height in the cold, and 0.24 eV at 300 K. The two states' parabolas cross 0.66 eV up, which is the classical barrier to capture without light. Any error in HSE06's gap passes into these energies.", "The charge 0 is stable by only 0.06 eV, which is within this method's error, so it may not be stable at all. Only the nearest neighbours are listed, so longer bonds may be left out."]}, "run_times": {"this_property": ["Our DFT code, r²SCAN single point (34 atoms, 12 k-points): 34 s on 4 vCPUs (AMD EPYC).", "Our DFT code, r²SCAN single point (34 atoms, 54 k-points): 30 s on 16 vCPUs (AMD EPYC).", "Our DFT code, r²SCAN single point with band energies, 3 runs (34 atoms, 12 k-points): from 56 s (bands at 49 k-points) to 66 s (bands at 55 k-points) on 16 vCPUs (AMD EPYC), summing to 3.1 min.", "Our DFT code, HSE06 single point with band energies (34 atoms, 6 k-points, bands at 6 k-points): 6.6 min on 32 vCPUs (AMD EPYC).", "Our DFT code, r²SCAN single point with band energies (34 atoms, 24 k-points, bands at 4 k-points): 23 s on 16 vCPUs (AMD EPYC).", "Our DFT code, r²SCAN DFPT Γ-point phonons, permittivity and Born charges with their ground state (34 atoms, 36 k-points, 60-point k-mesh for the density and further k-points of its own for the field's response): 13 min on 16 vCPUs (AMD EPYC).", "pydefect, finite-size charge corrections, 35 runs: 2 to 5 s each on 4 vCPUs (AMD EPYC), summing to 1.9 min.", "Its runs, timed or not, include those on the perfect crystal, and any on an element, but not those behind its hull of competing phases."]}}